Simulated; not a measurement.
{"formula": "Ho2Si4CN6", "space_group": "P2_1/c", "property": "point defect", "of": {"defect": "O on N's site", "site": ["N", "4e", 0.2561, 0.5348, 0.7769]}, "method": {"name": "HSE06 supercell at one k-point, with the atoms held where r²SCAN left them after a search in PBEsol, and corrected for its size", "program": "VASP 6.6.1, with our DFT code for the band gap and the permittivities, and pydefect 0.10.1 for the correction"}, "notes": ["Only the nearest neighbours are listed, so longer bonds may be left out.", "The remaining notes are on the crystal's structure and ground state.", "Ho is calculated as trivalent, with its 4f electrons held in the core, so their moment and levels are left out. Its PAW file is pslibrary's, regenerated with an added f projector that was set by agreement with VASP.", "The gap in r²SCAN is usually too narrow, but the 4f levels that are left out, above all Pr's and Tb's, can really lie inside a wide gap, and make the real one narrower still."], "caution": "Some of these results are doubtful; see the notes after them.", "values": {"host_band_gap_eV": 4.42, "stable_charges": [1, -1], "transition_levels": [{"charges": "+1/-1", "above_valence_band_eV": 3.48, "below_conduction_band_eV": 0.95}]}, "structure": {"cell": {"a": 5.901, "b": 9.9, "c": 11.839, "beta": 119.6}, "sites": [["Ho", "4e", 0.1552, 0.0877, 0.4175], ["Ho", "4e", 0.1707, 0.0669, 0.9057], ["Si", "4e", 0.1786, 0.2269, 0.6589], ["Si", "4e", 0.2974, 0.7046, 0.8234], ["Si", "4e", 0.3354, 0.7124, 0.5792], ["Si", "4e", 0.4957, 0.521, 0.2502], ["C", "4e", 0.475, 0.7089, 0.247], ["N", "4e", 0.0056, 0.2099, 0.0014], ["N", "4e", 0.021, 0.2388, 0.2466], ["N", "4e", 0.2023, 0.0532, 0.6362], ["N", "4e", 0.2561, 0.5348, 0.7769], ["N", "4e", 0.4409, 0.5445, 0.6009], ["N", "4e", 0.4598, 0.7126, 0.9902]], "relaxed_in": "r²SCAN", "starting_structure": "a calculated one from the Materials Project"}, "ground_state": {"method": "r²SCAN", "program": "our DFT code", "energy_above_hull_meV_per_atom": 0, "magnetic_order_without_4f_moments": "none"}, "notes_on_the_results": {"notes": ["Charges from +1 to −1 were calculated, in a supercell of 104 atoms whose images lie 11.5 Å apart. There, at one mean-value k-point, away from Γ, VASP relaxed 13 defect structures with PBEsol, and then, with r²SCAN, the best at each charge that the defect held. A relaxation stops, often at its first step in the second functional, once it is predicted to gain under 4 meV more in the first or 8 meV in the second, and that gain is counted. One that runs out of steps may have up to 50 meV left. The size correction (after Kumagai and Oba) uses a static permittivity of 14.0 to 18.9 by axis. Of three sites it is on the one that is lowest at a charge of +1, by 0.12 and 0.20 eV in PBEsol. Its other charges were started only there, and on another site its levels may differ. Of the six sites that N has, only three were calculated.", "VASP then ran HSE06 on four of the defect's structures and on the perfect cell, with the atoms held. Those are the states that were stable in r²SCAN or might become so, and the hybrid hasn't tested any other charge. The valence-band top is the perfect cell's highest level, moved by r²SCAN's step from its k-point to the true top, and the gap of 4.4 eV is HSE06's by our DFT code. The 4f electrons of Ho are held in the core, so any band edge, level or trapping that they would bring is left out.", "As the Fermi level rises through the gap, the defect's charge goes from +1 to −1. (+1/−1) lies 3.48 eV above the valence-band top and 0.95 eV below the conduction-band bottom. It takes more than one electron at once (negative U), and there the charge 0 lies 0.51 eV higher.", "Counting from the valence-band top, the study from r²SCAN's energies, in the same gap, has (+1/−1) at 3.51 eV.", "At a charge of +1, it has 2 Si at 1.76 Å and 2 Ho at 2.50 Å, where N had 2 Si at 1.74 Å and 2 Ho at 2.36 to 2.40 Å. At a charge of −1, it has 1 Si at 1.64 Å and 2 Ho at 2.25 Å, where N had 2 Si at 1.74 Å and 2 Ho at 2.36 to 2.40 Å (of which 1 Si is now 2.86 Å away), and lies 0.3 Å off the site, and one Si atom has moved 0.8 Å away from the defect's site.", "HSE06 often makes so wide a gap too narrow, by a few tenths of an eV or, in the widest, by over 2 eV, so levels may lie further from one edge or both than is given, and one just inside the true gap may be missed."], "on_the_method": {"known_error": "Twenty donors' levels were 0.13 eV from measured ones on average, but the eight deeper than 0.1 eV were 0.3 off and the worst 1.2."}}, "run_times": {"this_property": ["Our DFT code, r²SCAN single point (52 atoms, 16 k-points): 12 s on 16 vCPUs (Intel Xeon).", "Our DFT code, HSE06 single point with band energies (52 atoms, 8 k-points, bands at 2 k-points): 5.1 min on 16 vCPUs (Intel Xeon).", "Our DFT code, r²SCAN single point with band energies (52 atoms, 45 k-points, bands at 4 k-points): 22 s on 16 vCPUs (Intel Xeon).", "Our DFT code, r²SCAN DFPT Γ-point phonons, permittivity and Born charges with their ground state (52 atoms, 16 k-points, 72-point k-mesh for the field's response in a reduced basis): 91 min on 16 vCPUs (Intel Xeon).", "pydefect, finite-size charge corrections, 20 runs: 2 to 3 s each on 4 vCPUs (AMD EPYC), summing to 48 s.", "Its runs, timed or not, include those on the perfect crystal, and the semilocal search for the defect's structures."]}}